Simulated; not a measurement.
{"formula": "MnCu2Zn6", "space_group": "C2/m", "property": "relaxed structure and formation energy", "method": {"name": "r²SCAN", "program": "dft", "known_error": "On magnetic metals in our tests, it missed measured formation enthalpies by 0.08 eV per atom and volumes by 2% on average. Its competing phases and elements may have used any of our builds. Put on one zero, their energies agreed within 0.13 meV per atom in nine of ten, but about one magnetic run in fifty ended in another state."}, "notes": ["The hull is built from a list of measured and predicted phases of these elements, in the same method. Most of those were relaxed by a learned potential and then loosely by DFT, which in a few left the potential's cell as it was.", "In our tests the cohesive energies of 22 transition metals missed by 0.4 eV per atom on average, and a compound carries its elements' errors in proportion.", "The states at the Fermi level are averaged over about 0.1 eV.", "A label such as Zn1 counts that element's sites, in the structure's order.", "The formation energy is relative to antiferromagnetic δ-Mn (lower in r²SCAN than its usual form), fcc Cu and hcp Zn.", "Our list of phases has no other structure of this formula, so none was compared.", "r²SCAN can give a metal moments that are too large, or that the real one lacks, and can choose the wrong order."], "caution": "Some of these results are doubtful; see the notes after them.", "structure": {"cell": {"a": 11.185, "b": 3.79, "c": 5.973, "beta": 108.3}, "sites": [["Mn", "2a", 0, 0, 0], ["Cu", "4i", 0.4425, 0, 0.6663], ["Zn", "4i", 0.1064, 0, 0.6583], ["Zn", "4i", 0.2201, 0, 0.3368], ["Zn", "4i", 0.3353, 0, 1.0039]], "relaxed_in": "r²SCAN", "before_relaxation": {"source": "a calculated one from the Alexandria database", "space_group": "C2/m", "cell": {"a": 9.077, "b": 4.245, "c": 6.652, "beta": 103.52}, "sites": [["Mn", "2a", 0, 0, 0], ["Cu", "4i", 0.4458, 0, 0.6681], ["Zn", "4i", 0.105, 0, 0.6698], ["Zn", "4i", 0.2206, 0, 0.3387], ["Zn", "4i", 0.3335, 0, 0.998]]}}, "values": {"formation_energy_eV_per_atom": -0.052, "energy_above_hull_meV_per_atom": 64, "cohesive_energy_eV_per_atom": 2.26, "band_gap_eV": 0.0, "states_at_fermi_level_per_eV_per_atom": 0.32, "unenhanced_sommerfeld_coefficient_mJ_per_K2_per_mol_of_atoms": 0.75, "density_g_per_cm3": 7.93, "volume_Å3_per_atom": 13.36, "magnetic_order": "antiferromagnetic", "kind_of_order_is_decided_in_this_method": true, "net_moment_μB_per_formula_unit": 0.0, "dimensions_of_bonding": 3, "is_polar": false, "nearest_neighbours_Å": {"Zn–Zn": 2.53, "Cu–Zn": 2.62, "Mn–Zn": 2.65}, "neighbours": {"Mn": "8 Zn (6 at 2.65 and 2 at 2.67 Å) and 4 Cu at 2.68 Å [cuboctahedron]", "Cu": "9 Zn (2 at 2.62, 4 at 2.64 and 3 at 2.65 Å), 2 Mn at 2.68 Å and 1 Cu at 2.69 Å [cuboctahedron]", "Zn1": "7 Zn at 2.53 to 2.74 Å, 4 Cu (2 at 2.64 and 2 at 2.65 Å) and 1 Mn at 2.67 Å [cuboctahedron]", "Zn2": "8 Zn at 2.61 to 2.71 Å, 3 Cu (2 at 2.62 and 1 at 2.64 Å) and 1 Mn at 2.65 Å [cuboctahedron]", "Zn3": "2 Cu at 2.64 and 2.65 Å, 2 Mn at 2.65 Å and 8 Zn at 2.68 to 2.74 Å [cuboctahedron]"}, "shortest_distances_of_other_pairs_Å": {"Mn–Mn": 3.79}, "lowest_mixture_of_other_formulas": [{"formula": "Cu5Zn8", "space_group": "I-43m", "share_of_atoms": 0.578, "formation_energy_eV_per_atom": -0.126, "structure_is_from": "the Materials Project"}, {"formula": "MnZn3", "space_group": "Pm-3m", "share_of_atoms": 0.356, "formation_energy_eV_per_atom": -0.101, "structure_is_from": "the Materials Project"}, {"formula": "MnZn2", "space_group": "P6_3/mmc", "share_of_atoms": 0.067, "formation_energy_eV_per_atom": -0.105, "structure_is_by_analogy": true}], "energy_above_that_mixture_meV_per_atom": 64}, "notes_on_the_results": {"notes": ["DFT reaches this structure both by itself and after a learned potential has taken the relaxation's first steps. No distortion of lower symmetry was looked for, except any that an order of spins or orbitals brings, so the crystal may be unstable against one.", "The crystal's relaxation moved far from the starting structure."]}, "run_times": {"relaxation_and_ground_state": ["The learned potential PET-OMat, first guess at the structure, which DFT may not use (9 atoms): 11 s on 4 vCPUs (AMD EPYC).", "r²SCAN single point, 3 runs (9 atoms, spin-polarised): from 10 s (270 k-points, light settings) to 19 s (72 k-points) on 4 vCPUs, summing to 47 s.", "r²SCAN single point, 15 runs (spin-polarised): from 6 s (9 atoms, 288 k-points, light settings) to 79 s (18 atoms, 432 k-points) on 16 vCPUs, summing to 6.0 min.", "r²SCAN relaxation, 7 runs (spin-polarised): from 11 s (9 atoms, 135 k-points, 5 steps) to 1.7 min (18 atoms, 432 k-points, 6 steps) on 16 vCPUs, summing to 4.5 min.", "r²SCAN single point with band energies (18 atoms, 432 k-points, bands at 253 k-points, spin-polarised): 2.1 min on 16 vCPUs (Intel Xeon).", "Together these used 3.4 vCPU-hours."]}}